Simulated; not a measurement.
{"formula": "AgPd(SO4)2", "space_group": "C2/m", "property": "surface energy and band edges", "of": {"face": "(1 1 2)", "termination": "O, with O at 0.80 Å beneath it as cut"}, "method": {"name": "r²SCAN on a slab, with HSE06 for the band edges that are marked so", "program": "dft", "known_error": "Magnets with a gap are untested, and on ten faces of other crystals ionisation energies were on average 0.8 eV too low in r²SCAN and 0.4 eV off in HSE06, and up to 1.7 and 1.1 too low."}, "notes": ["The slab was started in the crystal's magnetic order, and no other was tried at the face.", "The moments are sizes, for each element's outermost atoms, however deep those lie. Each is within a sphere whose radius is about 0.4 of its atom's shortest bond, so a change in that bond at the face changes the value by that alone.", "The cut isn't flat, but goes round some atoms.", "The cut breaks 7.3 Pd–O (2.06 to 2.24 Å) and 3.6 Ag–O (2.50 Å) bonds per nm², for the two new faces together.", "The slab's atoms weren't shaken in DFT, so any distortion that orders the orbitals at the face may have been missed. In our tests with a U on six faces whose ions have a choice of orbitals, shaking lowered two surface energies, by 12 and 23%.", "The slab is bare and stoichiometric. A learned potential (PET-OMat) chose its cut and starting positions, from which r²SCAN relaxed it, with its middle held. A reconstruction may have been missed.", "The remaining notes are on the crystal's structure and ground state.", "r²SCAN can choose the wrong magnetic order, or give one to a crystal that really has none."], "caution": "Some of these results are doubtful; see the notes after them.", "structure": {"cell": {"a": 8.281, "b": 5.158, "c": 7.241, "beta": 88.09}, "sites": [["Ag", "2a", 0, 0, 0], ["Pd", "2c", 0, 0, 0.5], ["S", "4i", 0.3614, 0, 0.7185], ["O", "4i", 0.2643, 0, 0.5548], ["O", "4i", 0.2767, 0, 0.8966], ["O", "8j", 0.0286, 0.2629, 0.2872]], "relaxed_in": "r²SCAN", "starting_structure": "a calculated one, made by putting other elements into a structure from the Materials Project or the Crystallography Open Database and relaxing it with the learned potential PET-OMat", "slab": {"atoms": 144, "thickness_A": 16.9, "surface_cell": {"a": 9.76, "b": 11.29, "gamma": 86.0}}}, "values": {"surface_energy_J_per_m2": 0.38, "ionisation_energy_eV": 7.58, "electron_affinity_eV": 7.22, "ionisation_energy_hse06_eV": 8.29, "electron_affinity_hse06_eV": 7.06, "gap_at_face_eV": 0.35, "tensile_surface_stress_averaged_over_directions_N_per_m": 1.0, "outer_atoms_move_out_from_slab_middle_A": {"O": -0.76}, "moment_within_spheres_of_topmost_atoms_μB": {"Pd": 0.54}, "their_moment_within_spheres_in_the_crystal_μB": {"Pd": 0.68}}, "ground_state": {"method": "r²SCAN", "program": "dft", "energy_above_hull_meV_per_atom": 0, "magnetic_order": "antiferromagnetic"}, "notes_on_the_results": {"notes": ["Relaxing moves O atoms by up to 2.0 Å, so the values are of a face that has rearranged, and may no longer end as it was cut.", "The surface stress isn't converged with thickness: a thinner slab gives 0.5 N/m.", "The remaining notes are on the crystal's structure and ground state.", "Without a U, the gap in r²SCAN of a compound with moments on an open d shell can be several times too narrow."]}, "run_times": {"this_property": ["The learned potential PET-OMat, first guess at the structure, which DFT may not use (24 atoms): 8 s on 4 vCPUs (Intel Xeon).", "The learned potential PET-OMat, screening and relaxations of candidate slabs, 4 runs: from 1.9 min (at most 96 atoms, 1 face) to 13 min (at most 96 atoms, 11 faces) on 16 vCPUs, summing to 22 min.", "r²SCAN relaxation in a fixed cell, 7 runs (spin-polarised, cell with vacuum): from 2.4 min (72 atoms, 10 k-points, 7 steps) to 11 min (120 atoms, 10 k-points, 9 steps) on 16 vCPUs, summing to 33 min.", "r²SCAN single point, 12 runs (spin-polarised): from 24 s (24 atoms, 108 k-points) to 5.2 min (144 atoms, 12 k-points, cell with vacuum) on 16 vCPUs, summing to 22 min.", "r²SCAN single point with band energies, 5 runs (spin-polarised): from 10 s (24 atoms, 36 k-points, bands at 1 k-point) to 6.4 min (144 atoms, 12 k-points, bands at 13 k-points, cell with vacuum) on 16 vCPUs (AMD EPYC), summing to 17 min.", "HSE06 single point with band energies (24 atoms, 36 k-points, bands at 4 k-points, spin-polarised): 72 s on 16 vCPUs (AMD EPYC).", "HSE06 single point, 3 runs (spin-polarised, cell with vacuum): from 10 min (96 atoms, 4 k-points) to 13 min (72 atoms, 8 k-points) on 16 vCPUs (AMD EPYC), summing to 35 min.", "Together these used 35 vCPU-hours.", "These runs were for 3 cuts of its faces together."]}}